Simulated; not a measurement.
{"formula": "Hg3BeSe4", "space_group": "I-42m", "property": "refractive index and optical absorption", "method": {"name": "r²SCAN+rVV10 by independent particles, moved to HSE06's gap, without excitons, local fields, phonons or spin–orbit coupling", "program": "dft", "known_error": "In our tests on 54 crystals with direct gaps over 1.2 eV, it missed the refractive index measured below the gap by 3% on average, while Abbe numbers were about a quarter too high, and absorption near the edge was often only half the measured."}, "notes": ["The remaining notes are on the crystal's structure and ground state.", "The ground state's two gaps alone don't show whether spin–orbit coupling has inverted the bands."], "caution": "Some of these results are doubtful; see the notes after them.", "structure": {"cell": {"a": 5.893, "c": 11.668}, "sites": [["Hg", "2a", 0, 0, 0], ["Hg", "4d", 0, 0.5, 0.25], ["Be", "2b", 0, 0, 0.5], ["Se", "8i", 0.2189, 0.2189, 0.3887]], "relaxed_in": "r²SCAN+rVV10", "starting_structure": "a calculated one from the Alexandria database"}, "values": {"refractive_index_at_long_wavelengths": 3.02, "electronic_permittivity": 9.1, "refractive_index_at_589_nm": 3.19, "refractive_index_at_589_nm_by_polarisation": {"across c": 3.2, "along c": 3.17}, "birefringence_at_long_wavelengths": 0.084, "birefringence_at_589_nm": 0.034, "abbe_number": null, "onset_of_direct_absorption_at_1_per_μm_eV": 0.84, "onset_above_band_gap_eV": 0.04, "onset_of_direct_absorption_at_10_per_μm_eV": 2.32, "direct_absorption_at_589_nm_per_μm": 8.5, "efficiency_of_an_ideal_solar_cell_0.5_μm_thick_by_direct_absorption_percent": 24.9}, "ground_state": {"method": "r²SCAN+rVV10", "program": "dft", "energy_above_hull_meV_per_atom": 37, "magnetic_order": "none"}, "notes_on_the_results": {"notes": ["Every transition is moved up by 0.50 eV, which makes the least direct gap 0.80 eV, as in HSE06. That is also its band gap.", "The transition across r²SCAN+rVV10's least direct gap, at Γ, is allowed: its Kane energy 2|p|²/m is 6.1 eV, as a mean over polarisations (9.2 across c and 0.00 along c). That is summed over the 2 transitions within about 0.03 eV of the lowest.", "Some polarisation reaches 1 per μm at 0.82 eV, and at 0.98 eV all of them do, a spread of 0.16 eV. By axis, it is first reached at 0.82 eV across c and 0.98 eV along c.", "Up to 8 eV, the mean ε₂, smoothed, has peaks of 10 at 3.1 eV, 7.8 at 4.2 eV, 7.0 at 5.1 eV and 7.5 at 6.0 eV.", "Light of 589 nm lies above the direct gap, so the index there is the real part of a complex one, which we haven't tested and which can change fast with the wavelength. The mean index rises by 0.3201 from 656 to 486 nm, for an Abbe number of 6.9, which doesn't count, since the crystal absorbs at or near those wavelengths.", "Sunlight (AM1.5G) offers 54.4 mA/cm² above the band gap of 0.80 eV, of which a film 500 nm thick on a mirror, with no reflection at its front, absorbs 52.3. With only the radiative loss of a perfect absorber with that gap, a film's efficiency would be 24.9%. That is as uncertain as the absorption near the edge.", "The shift exceeds the gap that it corrects, so the strength of the absorption near the edge is uncertain. If p, d or f levels of Hg form a band edge, spin–orbit coupling mixes them, which can shrink the spread between polarisations.", "Spin–orbit coupling, which is left out, narrows the least direct gap by 0.12 eV, and may move the onsets by as much.", "The onsets share the error of HSE06's gap. In our tests on 27 semiconductors to which it gave under 1 eV, HSE06 missed the measured gap by 0.2 eV on average.", "The remaining notes are on the crystal's structure and ground state.", "In r²SCAN+rVV10, a gap as narrow as this crystal's is often half the real one, or less."]}, "run_times": {"this_property": ["HSE06 single point with band energies, 2 runs (8 atoms, 75 k-points): 35 s (bands at 1 k-point) and 50 s (bands at 3 k-points) on 16 vCPUs (AMD EPYC).", "r²SCAN+rVV10 single point with independent-particle optics, 2 runs (8 atoms, 147 k-points): 16 s (1 k-point for the optics, 11 empty bands) and 2.6 min (38 empty bands) on 4 vCPUs (AMD EPYC).", "Together these used 34 vCPU-minutes."]}}